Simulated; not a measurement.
{"formula": "LaMgNiSi2", "space_group": "I-4m2", "property": "optical response and colour of a metal", "method": {"name": "r²SCAN", "program": "dft", "known_error": "In our tests on 21 metals, its reflectance near 633 nm missed the measured one by 4 percentage points in the median, but by 19 to 28 in copper, TiN and AuAl₂, and in an earlier test by 38 in VN."}, "notes": ["The spectrum is that of independent particles, without local fields or spin–orbit coupling. The free electrons' damping isn't calculated, but taken as 0.1 eV. The transitions between bands are smeared by 0.1 eV, and their lifetimes, which would smooth peaks and dips, are left out.", "A reflectance is a flat surface's at normal incidence, and the colour is that of its mirror reflection in daylight. They and ε are means over polarisations. The film is free-standing and has that mean ε, and the sunlight is AM1.5G. The sphere is far smaller than the wavelength, and a value for a range is a mean over photon energy.", "r²SCAN misplaces the f levels of La, so the transitions from or to them are unreliable.", "The lowest plasmon is taken as the first energy at which ε₁ rises through zero with an ε₂ under 2, or under 5 if that zero is sharp. The strongest peak of energy loss can lie far higher. Over 8 eV ε₁ often grazes zero, so the plasmon can be many eV wide, and another zero could have counted. Its energy hasn't been tested against measurement."], "structure": {"cell": {"a": 4.174, "c": 10.563}, "sites": [["La", "2a", 0, 0, 0], ["Mg", "2c", 0, 0.5, 0.25], ["Ni", "2d", 0, 0.5, 0.75], ["Si", "4e", 0, 0, 0.3856]], "relaxed_in": "r²SCAN", "starting_structure": "a calculated one from the Open Quantum Materials Database"}, "values": {"unscreened_plasma_energy_of_free_electrons_eV": 3.67, "least_unscreened_plasma_energy_over_polarisations_eV": 3.29, "polarisation_of_plasmon_and_onset": "across c", "lowest_plasmon_eV": 14.89, "interband_onset_eV": 0.34, "reflectance_percent": {"450 nm": 45, "550 nm": 45, "633 nm": 47, "650 nm": 47}, "permittivity_at_633_nm": {"ε1": 3.6, "ε2": 16}, "interband_ε2": {"0.5 eV": 5.7, "0.75 eV": 36, "1 eV": 29, "1.25 eV": 22, "1.5 eV": 20, "2 eV": 16, "3 eV": 14, "5 eV": 11}, "colour_CIELAB": {"L*": 73, "a*": 2, "b*": 0, "C*": 2}, "sunlight_absorbed_by_an_opaque_piece_percent": 50, "daylight_through_a_10_nm_film_percent": 29, "width_of_hyperbolic_range_eV": 0.0, "absorption_of_a_small_sphere_in_water_um2_per_um3": {"400 to 700 nm": 14, "700 to 1350 nm": 6.3}, "mean_interband_ε2_from_800_to_2500_nm": 25}, "ground_state": {"method": "r²SCAN", "program": "dft", "energy_above_hull_meV_per_atom": 78, "magnetic_order": "none"}, "notes_on_the_results": {"notes": ["The free electrons' plasma energy is 3.67 eV (3.9 across c and 3.3 along c). The plasmon is given for light polarised across c, where the crystal conducts best. That polarisation's ε₁ first rises through zero at 0.56 eV, but with an ε₂ of 14 that is too damped to count as a plasmon. The lowest zero that is sharp, or has little loss, is the plasmon at 14.89 eV.", "Up to 8 eV, the mean ε₂ of the transitions between bands has a local peak of 38 at 0.8 eV. For light polarised across c, the ε₂ of the transitions between bands first reaches 1 at 0.34 eV. A clear window, in which it stays under 1 just above the plasmon, is looked for only where the plasmon lies under 5 eV.", "At 633 nm, depending on the polarisation, it reflects 44% across c and 52% along c, a contrast of 8 points.", "The absorption of a small sphere of it in water has no strong, clear peak between 0.5 and 5 eV, but rises to 47 μm² per μm³ by 5 eV. The sphere's plasmon needs ε₁ near −3.5 and a small ε₂.", "From 4.37 eV to 5.02 eV, ε₁ is negative for one polarisation and positive for another, and that is the widest of several such stretches. But to count as hyperbolic it has to be larger in size than ε₂ in both, and no such range is 0.05 eV wide. Within that stretch it comes nearest at 4.55 eV, where ε is 1.5 + 10i across c and −2.3 + 15i along c."]}, "run_times": {"this_property": ["r²SCAN single point with independent-particle optics (5 atoms, 800 k-points, 400-point k-mesh for the optics, 69 bands, k·p interpolation between the k-points): 37 s on 4 vCPUs (AMD EPYC)."]}}